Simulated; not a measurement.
{"formula": "Cs3Na2Br5", "space_group": "Immm", "property": "effective masses", "method": {"name": "r²SCAN+rVV10 without spin–orbit coupling or phonons, as the bare bands' conductivity masses, averaged over each edge's carriers at 300 K", "program": "The DFT code and BoltzTraP2 26.3.1", "known_error": "We have no test on bands as narrow as its holes', whose masses depend strongly on the functional, and whose real carriers often hop as small polarons, while in our tests the electrons' masses of 12 semiconductors were 8% off HSE06's."}, "notes": ["A carrier's mass is the harmonic mean over directions.", "The distance to the next band is the least at one k-point, among the states within 0.1 eV of the edge.", "A density-of-states mass gives the effective density of states at 300 K, and can lie under the conductivity mass where a band isn't parabolic.", "The remaining notes are on the crystal's structure and ground state.", "The gap of a halide in r²SCAN+rVV10 is typically 25 to 35% too narrow, by our tests."], "values": {"electron_mass_mₑ": 0.38, "electron_masses_by_direction_mₑ": {"along a": 0.37, "along c": 0.38, "along b": 0.39}, "electron_density_of_states_mass_mₑ": 0.37, "effective_density_of_conduction_states_at_300_K_per_cm3": 5.7e+18, "conduction_bottom_at": "Γ", "distance_to_the_next_conduction_band_eV": 0.63, "hole_mass_mₑ": 3.1, "hole_masses_by_direction_mₑ": {"along b": 1.7, "along a": 4.4, "along c": 7.3}, "hole_density_of_states_mass_mₑ": 2.7, "effective_density_of_valence_states_at_300_K_per_cm3": 1.1e+20, "valence_top_at": "Γ", "distance_to_the_next_valence_band_eV": 0.01}, "structure": {"cell": {"a": 4.402, "b": 5.913, "c": 27.177}, "sites": [["Cs", "2a", 0, 0, 0], ["Cs", "4j", 0.5, 0, 0.3888], ["Na", "4j", 0.5, 0, 0.2146], ["Br", "2c", 0.5, 0.5, 0], ["Br", "4i", 0, 0, 0.2816], ["Br", "4j", 0.5, 0, 0.1101]], "relaxed_in": "r²SCAN+rVV10", "starting_structure": "a calculated one, made by putting other elements into a structure from the Materials Project or the Crystallography Open Database and relaxing it with the learned potential PET-OMat"}, "ground_state": {"method": "r²SCAN+rVV10", "program": "dft", "energy_above_hull_meV_per_atom": 23, "magnetic_order": "none"}, "run_times": {"this_property": ["r²SCAN+rVV10 single point with band energies, 5 runs (10 atoms, 25 k-points): from 7 s (bands at 40 k-points) to 24 s (bands at 320 k-points) on 16 vCPUs, summing to 59 s.", "r²SCAN+rVV10 single point with band energies (10 atoms, 25 k-points, bands at 35 k-points): 26 s on 4 vCPUs (Intel Xeon).", "BoltzTraP2, band interpolation and Boltzmann transport (10 atoms, 9 bands, 316 irreducible k-points): 9 s on 4 vCPUs (AMD EPYC).", "Together these used 18 vCPU-minutes."]}}